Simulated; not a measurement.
{"material": "amorphous SiO₂/largely crystalline HfO₂ with an oxide layer of 75% Mg and 25% B", "family": "dipole layers between amorphous silica and largely crystalline hafnia", "design": {"dopant": "Mg", "codopant": "B", "share": 25}, "added_cations_1e14_per_cm2": {"B": 1.81, "Mg": 5.44}, "method": "Learned potentials made this structure. NEP89 quenched the two films, and PET-MAD relaxed them, and then, with every mass set to 25 u, melted the middle of the stack at 5000 K, held it at 3200 K for 4.5 ps, cooled it to 1400 K in 9 ps and then to 100 K, and relaxed it. r²SCAN at 500 eV (PAW, Γ point, dipole correction) then relaxed it for up to 12 steps, towards 0.12 eV/Å. Atoms tagged 0 stayed where the potentials put them, and those tagged 2 moved as one body. The undoped stacks' and crystalline oxides' values were calculated beforehand in the DFT code, with the same PAW files. A threshold shift is the vacuum step of a blank, which is the same stack with a layer of HfO₂, less this stack's.", "check_against_measurements": "This method missed its check: for six elements, differences between mean shifts were 0.32 V off, where 0.25 was allowed and predicting no change gives 0.44. That supports a large change's direction, and not its size. The other quantities are unchecked.", "limits": "There is no silicon channel, gate metal or fixed charge, and the layer was put at the interface by hand. The potentials have no explicit long-range electrostatics. PET-MAD's energies favour large dipoles more than r²SCAN's do, so it probably exaggerates differences between layers. The slab's free faces can set its gap. The melt's height is fixed by an assumed volume for each oxide, which the added thickness mostly repeats.", "note": "This is one small glass. Its step scatters from glass to glass by 0.6 to 1.2 V, depending on the layer, so only the mean of many is a prediction. A state's shares are as the DFT code divides it among the atoms, and another division would give other shares.", "zero_of_the_shifts": "The blank only adds HfO₂ to HfO₂, which should shift nothing, yet its vacuum step lies 0.26 ± 0.05 V from that of the stack with no layer, for an unknown cause. So the zero of these shifts is unsure by about that much, and those from the blank were mostly more negative than the measured ones. This layer's mean shift is negative from the blank and positive from the stack with no layer, so the calculation doesn't show which way it moves a threshold.", "threshold_shift_of_all_cells_V": {"mean": -0.248, "standard_error": 0.075, "cells": 127, "mean_from_the_stack_with_no_layer": 0.017}, "r2SCAN": {"vacuum_step_hafnia_less_silica_eV": -0.747, "slab_gap_eV": 4.514, "highest_filled_state_shares": {"O": 0.95, "Si": 0.0, "Hf": 0.05, "Mg": 0.0, "B": 0.0}, "lowest_empty_state_shares": {"O": 0.42, "Si": 0.01, "Hf": 0.55, "Mg": 0.02, "B": 0.01}, "threshold_shift_V": -0.846, "largest_force_left_eV_per_angstrom": 0.098, "dopants": {"B": {"effective_coordination_number": 2.99, "oxygen_bond_angstrom": 1.382, "share_of_its_oxygens_on_Si": 0.17, "share_of_its_oxygens_on_Hf": 0.83}, "Mg": {"effective_coordination_number": 4.33, "oxygen_bond_angstrom": 2.026, "share_of_its_oxygens_on_Si": 0.27, "share_of_its_oxygens_on_Hf": 0.82}}, "Si_O_Si_bridges": 46, "oxygens_on_one_Si": 5, "O_O_bonds": 0}, "structure_from_the_learned_potentials": {"cell_angstrom": [10.5, 10.5, 28.0], "elements": "O O O Si O O Si O O Si Si Si O O Si Si O Si O Si O Si Si Si O O Si O Si O O O Si Si O O Si O O Si O O Si O O O O O O O O O O Si O Si Si O O Si O O O O O O O O Si O O O O O O O Hf Hf Hf Hf Hf Hf O Hf O Hf O O O O Hf O Hf O O O Hf O O Hf O O O O O O Hf Hf O O O O Hf Hf O O O O O O O O O O Hf O O O O O Hf Hf Hf Hf O Hf O Hf O O O O O Hf O O Mg O O Mg Mg Mg B O Mg B O O Mg O O", "tags": "10010000100000111011110111110010001010000100001011110011000110000111010121122221211111121222112222112211111121212121211121222121221122221212122111111111111111111", "positions_angstrom": [[1.249, 10.347, 12.692], [1.394, 6.51, 7.452], [8.62, 4.161, 5.195], [0.573, 6.509, 11.018], [8.257, 10.079, 8.734], [5.277, 7.773, 5.666], [3.845, 8.242, 6.234], [9.301, 0.424, 6.633], [5.089, 8.313, 10.213], [4.896, 7.31, 8.945], [1.675, 0.043, 8.82], [8.517, 4.153, 8.323], [9.757, 8.275, 7.366], [2.667, 0.768, 7.783], [8.362, 9.844, 10.43], [7.237, 2.17, 10.813], [6.085, 2.396, 11.968], [6.628, 7.547, 6.52], [4.381, 5.916, 9.613], [2.594, 0.026, 11.814], [4.305, 2.173, 10.135], [7.178, 8.972, 13.115], [4.367, 3.67, 6.237], [4.602, 8.23, 11.757], [9.904, 9.825, 10.973], [10.182, 5.243, 11.517], [8.729, 4.572, 11.266], [0.491, 7.696, 12.133], [2.022, 5.938, 6.069], [6.277, 7.185, 8.087], [7.749, 8.732, 11.533], [3.202, 4.806, 6.103], [3.911, 0.792, 6.773], [8.727, 9.536, 7.284], [6.634, 2.634, 9.395], [3.847, 7.892, 7.838], [0.064, 9.275, 12.385], [3.892, 2.138, 5.815], [4.679, 3.568, 7.827], [0.535, 7.675, 8.172], [0.061, 2.708, 6.363], [8.102, 3.389, 14.22], [7.195, 4.681, 5.865], [7.486, 8.92, 6.452], [1.434, 8.998, 8.416], [0.747, 5.16, 5.353], [7.546, 7.805, 14.231], [3.81, 9.864, 5.992], [0.044, 7.084, 9.606], [7.53, 0.623, 10.882], [5.576, 8.725, 12.903], [3.468, 1.266, 12.304], [7.202, 4.192, 7.403], [10.064, 4.243, 6.014], [7.771, 5.083, 12.481], [3.627, 5.579, 11.015], [5.148, 2.332, 8.755], [7.341, 6.294, 5.804], [0.371, 0.977, 8.619], [4.389, 2.572, 11.833], [2.216, 0.191, 10.285], [2.702, 7.331, 5.48], [9.688, 4.899, 7.466], [8.979, 2.593, 8.439], [5.714, 4.137, 5.387], [2.088, 5.996, 10.872], [3.813, 4.117, 11.587], [8.307, 4.936, 9.735], [9.943, 1.676, 7.488], [4.322, 6.625, 12.135], [5.21, 1.019, 7.768], [3.263, 9.061, 11.952], [9.947, 0.971, 22.805], [7.394, 10.47, 13.716], [9.178, 2.59, 17.295], [1.197, 3.365, 20.79], [2.95, 4.782, 21.271], [1.197, 2.119, 22.377], [8.203, 7.364, 22.38], [10.056, 6.058, 17.272], [6.449, 4.783, 21.27], [8.055, 3.7, 18.601], [1.226, 9.61, 17.224], [8.379, 8.744, 18.498], [8.165, 10.261, 17.018], [4.888, 8.409, 18.644], [9.995, 7.393, 18.818], [8.209, 8.613, 20.798], [0.715, 4.26, 16.878], [1.199, 5.892, 20.99], [9.95, 10.028, 21.283], [1.201, 8.614, 20.797], [1.194, 3.494, 18.663], [9.954, 4.591, 19.109], [9.953, 8.66, 22.76], [2.949, 8.662, 22.753], [8.198, 2.117, 22.375], [2.947, 3.414, 22.746], [2.973, 9.694, 19.177], [9.766, 3.527, 15.527], [9.948, 3.413, 22.751], [4.698, 0.644, 20.987], [1.341, 6.844, 17.022], [9.816, 10.011, 19.167], [6.079, 1.521, 15.749], [3.34, 7.211, 18.43], [6.974, 6.639, 16.1], [3.245, 3.408, 15.05], [4.7, 5.896, 20.982], [9.781, 9.15, 13.782], [6.446, 3.413, 22.741], [6.64, 2.291, 18.51], [2.947, 10.03, 21.28], [6.218, 0.662, 17.403], [2.954, 6.219, 22.799], [8.051, 5.082, 17.092], [8.201, 0.64, 20.991], [4.262, 1.589, 18.148], [1.357, 1.634, 18.177], [2.934, 4.324, 19.147], [2.948, 0.974, 22.802], [3.071, 5.283, 14.692], [1.196, 0.642, 20.992], [4.696, 3.37, 20.787], [6.448, 10.031, 21.279], [6.327, 4.698, 19.156], [6.45, 6.22, 22.798], [5.033, 6.846, 15.898], [8.204, 3.364, 20.789], [8.201, 5.893, 20.987], [2.836, 0.332, 17.452], [4.774, 3.452, 18.604], [4.697, 2.12, 22.371], [4.702, 7.366, 22.377], [9.949, 6.218, 22.803], [9.95, 4.78, 21.275], [9.76, 5.512, 15.132], [1.2, 7.365, 22.382], [6.624, 7.511, 17.983], [6.451, 8.662, 22.751], [1.096, 2.926, 14.586], [4.7, 8.618, 20.795], [6.446, 0.973, 22.8], [1.451, 8.206, 18.596], [8.856, 7.631, 16.523], [6.584, 5.226, 14.505], [9.48, 7.353, 14.508], [2.376, 1.289, 15.592], [10.376, 1.14, 15.468], [3.256, 6.128, 16.635], [6.424, 1.854, 13.943], [10.123, 0.691, 17.595], [7.506, 4.561, 13.751], [4.065, 4.03, 16.789], [8.829, 10.325, 15.087], [1.117, 1.649, 15.163], [6.528, 9.797, 19.153], [4.526, 2.942, 13.643], [4.77, 6.032, 14.098], [4.647, 9.733, 17.135], [8.581, 2.952, 11.288]]}, "structure_after_r2SCAN": {"cell_angstrom": [10.5, 10.5, 28.0], "elements": "O O O Si O O Si O O Si Si Si O O Si Si O Si O Si O Si Si Si O O Si O Si O O O Si Si O O Si O O Si O O Si O O O O O O O O O O Si O Si Si O O Si O O O O O O O O Si O O O O O O O Hf Hf Hf Hf Hf Hf O Hf O Hf O O O O Hf O Hf O O O Hf O O Hf O O O O O O Hf Hf O O O O Hf Hf O O O O O O O O O O Hf O O O O O Hf Hf Hf Hf O Hf O Hf O O O O O Hf O O Mg O O Mg Mg Mg B O Mg B O O Mg O O", "tags": "10010000100000111011110111110010001010000100001011110011000110000111010121122221211111121222112222112211111121212121211121222121221122221212122111111111111111111", "positions_angstrom": [[1.239, 10.408, 12.661], [1.394, 6.51, 7.452], [8.62, 4.161, 5.195], [0.552, 6.562, 11.011], [8.257, 10.079, 8.734], [5.277, 7.773, 5.666], [3.845, 8.242, 6.234], [9.301, 0.424, 6.633], [5.052, 8.354, 10.17], [4.896, 7.31, 8.945], [1.675, 0.043, 8.82], [8.517, 4.153, 8.323], [9.757, 8.275, 7.366], [2.667, 0.768, 7.783], [8.36, 9.897, 10.394], [7.248, 2.237, 10.771], [6.061, 2.48, 11.871], [6.628, 7.547, 6.52], [4.372, 5.915, 9.568], [2.598, 0.035, 11.799], [4.288, 2.144, 10.099], [7.096, 9.077, 12.987], [4.367, 3.67, 6.237], [4.54, 8.258, 11.696], [9.91, 9.86, 10.904], [10.172, 5.287, 11.491], [8.709, 4.655, 11.212], [0.437, 7.748, 12.123], [2.022, 5.938, 6.069], [6.277, 7.185, 8.087], [7.697, 8.79, 11.436], [3.202, 4.806, 6.103], [3.911, 0.792, 6.773], [8.727, 9.536, 7.284], [6.634, 2.668, 9.354], [3.847, 7.892, 7.838], [0.055, 9.348, 12.323], [3.892, 2.138, 5.815], [4.679, 3.568, 7.827], [0.535, 7.675, 8.172], [0.061, 2.708, 6.363], [8.005, 3.497, 14.022], [7.195, 4.681, 5.865], [7.486, 8.92, 6.452], [1.434, 8.998, 8.416], [0.747, 5.16, 5.353], [7.462, 7.887, 14.054], [3.81, 9.864, 5.992], [0.011, 7.108, 9.595], [7.586, 0.705, 10.852], [5.494, 8.859, 12.798], [3.53, 1.235, 12.267], [7.202, 4.192, 7.403], [10.064, 4.243, 6.014], [7.689, 5.22, 12.338], [3.587, 5.603, 10.954], [5.148, 2.332, 8.755], [7.341, 6.294, 5.804], [0.371, 0.977, 8.619], [4.352, 2.609, 11.765], [2.214, 0.223, 10.276], [2.702, 7.331, 5.48], [9.688, 4.899, 7.466], [8.979, 2.593, 8.439], [5.714, 4.137, 5.387], [2.074, 6.1, 10.835], [3.692, 4.109, 11.424], [8.294, 4.997, 9.684], [9.943, 1.676, 7.488], [4.329, 6.644, 12.05], [5.21, 1.019, 7.768], [3.163, 9.021, 11.896], [9.88, 1.168, 22.461], [7.314, 10.576, 13.56], [9.144, 2.74, 17.022], [1.13, 3.561, 20.445], [2.883, 4.979, 20.926], [1.13, 2.316, 22.033], [8.136, 7.561, 22.036], [9.996, 6.205, 17.016], [6.382, 4.98, 20.925], [7.986, 3.846, 18.303], [1.163, 9.789, 16.869], [8.313, 8.901, 18.203], [8.092, 10.424, 16.749], [4.801, 8.559, 18.31], [9.93, 7.556, 18.541], [8.142, 8.81, 20.453], [0.706, 4.406, 16.545], [1.132, 6.089, 20.646], [9.883, 10.225, 20.939], [1.134, 8.81, 20.452], [1.152, 3.651, 18.343], [9.906, 4.766, 18.77], [9.886, 8.857, 22.415], [2.882, 8.859, 22.409], [8.132, 2.314, 22.031], [2.88, 3.611, 22.401], [2.892, 9.888, 18.833], [9.71, 3.664, 15.252], [9.881, 3.61, 22.406], [4.631, 0.84, 20.642], [1.242, 7.03, 16.71], [9.787, 10.17, 18.832], [6.004, 1.728, 15.54], [3.217, 7.401, 18.156], [6.901, 6.772, 15.9], [3.082, 3.58, 14.787], [4.634, 6.093, 20.638], [9.696, 9.278, 13.664], [6.379, 3.61, 22.397], [6.572, 2.449, 18.246], [2.88, 10.227, 20.935], [6.134, 0.818, 17.151], [2.887, 6.416, 22.454], [8.009, 5.222, 16.811], [8.134, 0.837, 20.646], [4.195, 1.745, 17.844], [1.328, 1.804, 17.847], [2.87, 4.517, 18.804], [2.881, 1.17, 22.457], [2.933, 5.453, 14.42], [1.129, 0.838, 20.648], [4.629, 3.567, 20.442], [6.381, 10.228, 20.934], [6.256, 4.875, 18.803], [6.383, 6.417, 22.453], [4.939, 6.97, 15.74], [8.137, 3.561, 20.444], [8.134, 6.09, 20.642], [2.787, 0.495, 17.102], [4.712, 3.611, 18.287], [4.63, 2.316, 22.027], [4.635, 7.563, 22.032], [9.882, 6.415, 22.458], [9.883, 4.976, 20.93], [9.67, 5.64, 14.866], [1.133, 7.562, 22.037], [6.572, 7.661, 17.753], [6.384, 8.859, 22.406], [0.979, 3.066, 14.207], [4.633, 8.815, 20.45], [6.379, 1.17, 22.455], [1.353, 8.418, 18.282], [8.775, 7.774, 16.29], [6.486, 5.324, 14.35], [9.414, 7.468, 14.307], [2.283, 1.463, 15.257], [10.292, 1.311, 15.17], [3.115, 6.271, 16.396], [6.408, 1.982, 13.775], [10.097, 0.856, 17.289], [7.411, 4.68, 13.594], [3.944, 4.169, 16.484], [8.765, 10.5, 14.879], [1.025, 1.803, 14.815], [6.438, 9.956, 18.835], [4.453, 3.077, 13.481], [4.698, 6.118, 13.984], [4.582, 9.882, 16.799], [8.579, 3.036, 11.247]]}, "run_times": ["melt and quench of 2 cells with the learned potential PET-MAD, 64 runs (161 atoms): 2,740 to 5,607 s each on 4 vCPUs (AMD EPYC, Intel Xeon).", "r²SCAN relaxation, 128 runs (161 atoms): 110 to 922 s each on 16 vCPUs (AMD EPYC, Intel Xeon).", "HSE06 single point, 4 runs (161 atoms): 529 to 701 s each on 16 vCPUs (AMD EPYC, Intel Xeon)."]}